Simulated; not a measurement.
{"formula": "InGeS3", "space_group": "P-31m", "property": "doping limits", "method": {"name": "r²SCAN+rVV10 supercells of the charged native defects, at one k-point, corrected for their size, and set against HSE06's band edges", "program": "VASP 6.6.1, with our DFT code for the band edges and the permittivity, and pydefect 0.10.1 for the correction", "known_error": "Where two crystals' limits differed by 0.75 eV or more, the one with the lower value had reached the higher measured carrier density in 26 of 26 p-type pairs, mostly against three oxides, and 36 of 47 n-type ones, and in wide gaps the limits can be too hopeful by 0.7 eV or more."}, "notes": ["The limits are from vacancies of In, Ge and S; the vacancy of a whole Ge₂ group; interstitial In, Ge and S; the antisites In on Ge, In on S, Ge on In, Ge on S, S on In and S on Ge. Net charges are in brackets, with any spin. The elements' usual charges are no guide here, so each is taken with its electrons paired at growing charges of both signs, up to one that is too great for it, and beyond 4 only as far as its ions' full charges lead. Unpaired electrons are tried where one of those states has a level for them. A listed state needn't be the defect's stable one anywhere in the gap, and at a high charge may include carriers that the host traps beside it. A defect that rebuilds its bonds in a way that wasn't calculated may cost less, which would make a limit too hopeful. No group was calculated as an interstitial. The supercell has 60 atoms, and its images lie 10.9 Å apart. There, at one mean-value k-point, away from Γ, VASP relaxed 175 defect structures with PBEsol, and then, with r²SCAN+rVV10, each defect's best at each charge that it held. A relaxation stops, often at its first step in the second functional, once it is predicted to gain under 4 meV more in the first or 8 meV in the second, and that gain is counted. One that runs out of steps may have up to 50 meV left. The size correction (after Kumagai and Oba) uses a static permittivity of 5.4 to 15.0 by axis.", "A limit is the Fermi level at which the first of these native defects costs nothing, and says nothing of whether a dopant dissolves or is shallow.", "The remaining notes are on the crystal's structure and ground state.", "The gap in r²SCAN+rVV10 is typically 20 to 30% too narrow, by our tests."], "caution": "The crystal's structure or ground state is in some doubt; see the notes after the results.", "structure": {"cell": {"a": 6.298, "c": 6.549}, "sites": [["In", "2c", "1/3", "2/3", 0], ["Ge", "2e", 0, 0, 0.1782], ["S", "6k", 0.3433, 0, 0.2581]], "relaxed_in": "r²SCAN+rVV10", "starting_structure": "a calculated one from the Alexandria database"}, "values": {"host_band_gap_eV": 1.91, "p_type_limit_above_valence_band_eV": 0.85, "n_type_limit_below_conduction_band_eV": -0.17, "growth_for_these_limits": "the best for each doping"}, "ground_state": {"method": "r²SCAN+rVV10", "program": "our DFT code", "energy_above_hull_meV_per_atom": 6, "magnetic_order": "none"}, "notes_on_the_results": {"notes": ["Aligned by the mean electrostatic potential, HSE06's valence-band top lies 0.31 eV below r²SCAN+rVV10's, and its conduction-band bottom 0.15 eV above r²SCAN+rVV10's, whose gap is 1.45 eV with the supercell's settings. The chemical potentials are bounded by the crystal's competing phases, calculated in our DFT code with r²SCAN+rVV10 at 0 K. Any lower form of its own formula is ignored.", "p-type limit: 0.85 eV, counted from the valence-band top into the gap. With the Fermi level there, interstitial In (3+) costs nothing. This is in the growth that favours p-type doping most, with chemical potentials, counted from the elements at 0 K, of −1.07 eV for In, −0.05 eV for Ge and −0.58 eV for S, in equilibrium with solid GeS₂ from the Materials Project and solid In₂S₃ from the Materials Project.", "In that growth, with the Fermi level at the valence-band top, the formation energies, in the order in which the donors would pin it, are −2.55 eV for interstitial In (3+), −1.59 eV for interstitial Ge (2+), −1.71 eV for interstitial Ge (3+, spin 1/2), −0.98 eV for interstitial In (2+, spin 1/2), −1.86 eV for interstitial Ge (4+), −1.23 eV for In on S (3+), −0.62 eV for Ge on S (2+), −0.91 eV for Ge on S (3+, spin 1/2), −0.26 eV for In on S (2+, spin 1/2), −0.41 eV for Ge on S (4+), 0.01 eV for Ge on In (+), 0.19 eV for interstitial S (3+, spin 1/2), 0.48 eV for interstitial S (4+), 0.39 eV for In on Ge (+), 1.05 eV for the S vacancy (2+), 0.64 eV for interstitial In (+), 0.64 eV for In on S (+), 1.42 eV for interstitial S (2+), 1.68 eV for S on Ge (2+), 0.88 eV for Ge on S (+, spin 1/2), 0.91 eV for the S vacancy (+, spin 1/2), 1.57 eV for interstitial S (+, spin 1/2), 1.84 eV for S on Ge (+, spin 1/2), 3.09 eV for S on In (+) and 4.64 eV for the In vacancy (+). Where a defect costs more at a greater charge, by these energies it never takes that charge with the Fermi level in the gap. For the Ge₂ vacancy (2+), the Ge₂ vacancy (4+) and a lower form of interstitial S (2+) there is only a rough estimate from PBEsol, by which each would pin the Fermi level later. Interstitial In (3+) has 6 S at 2.61 Å.", "n-type limit: −0.17 eV, counted from the conduction-band bottom into the gap, and so inside the band. Only with the Fermi level there would Ge on In (−) cost nothing. By HSE06's edges that is too near the edge to tell whether n-type doping is hindered. This is in the growth that favours n-type doping most, with chemical potentials, counted from the elements at 0 K, of −1.02 eV for In, 0.00 eV for Ge and −0.61 eV for S, in equilibrium with elemental Ge and solid In₂S₃ from the Materials Project.", "In that growth, with the Fermi level at the conduction-band bottom, the formation energies, in the order in which the acceptors would pin it, are 0.17 eV for Ge on In (−), 0.74 eV for In on Ge (3−), 0.58 eV for the Ge vacancy (2−), 1.40 eV for the In vacancy (3−), 2.05 eV for S on Ge (4−), 1.04 eV for In on Ge (2−, spin 1/2), 2.92 eV for Ge on S (5−, spin 1/2), 2.95 eV for S on Ge (5−, spin 1/2), 2.39 eV for Ge on S (4−), 1.23 eV for the S vacancy (2−), 1.93 eV for S on In (3−), 2.26 eV for S on Ge (3−, spin 1/2), 3.12 eV for interstitial Ge (4−), 1.78 eV for interstitial S (2−), 0.90 eV for In on Ge (−), 1.82 eV for Ge on S (2−), 1.82 eV for the In vacancy (2−, spin 1/2), 3.75 eV for interstitial S (4−), 2.17 eV for S on Ge (2−), 2.19 eV for interstitial Ge (2−), 8.84 eV for the Ge₂ vacancy (8−), 1.13 eV for the S vacancy (−, spin 1/2), 3.80 eV for interstitial In (3−), 2.55 eV for S on In (2−, spin 1/2), 8.66 eV for the Ge₂ vacancy (6−), 7.62 eV for the Ge₂ vacancy (5−, spin 1/2), 1.69 eV for Ge on S (−, spin 1/2), 6.99 eV for the Ge₂ vacancy (4−), 5.32 eV for the Ge₂ vacancy (3−, spin 1/2), 3.63 eV for interstitial In (2−, spin 1/2), 2.20 eV for In on S (−), 2.36 eV for interstitial S (−, spin 1/2), 2.41 eV for S on Ge (−, spin 1/2), 2.59 eV for interstitial Ge (−, spin 1/2), 2.73 eV for S on In (−), 2.92 eV for interstitial In (−), 3.21 eV for the In vacancy (−, spin 1), 7.85 eV for the Ge₂ vacancy (2−) and 4.74 eV for the Ge₂ vacancy (−, spin 1/2). Where a defect costs more at a greater charge, by these energies it never takes that charge with the Fermi level in the gap. For a lower form of S on Ge (2−) there is only a rough estimate from PBEsol, by which it would pin the Fermi level later. Ge on In (−) has 6 S at 2.72 to 2.74 Å, where In had 6 S at 2.67 Å.", "The In vacancy (3+), the In vacancy (2+), the Ge vacancy (2+), the Ge vacancy (+), the S vacancy (4+), the S vacancy (3+), In on Ge (3+), In on Ge (2+), In on S (5+), In on S (4+), Ge on In (3+), Ge on In (2+), Ge on S (6+), Ge on S (5+), S on In (3+), S on In (2+), S on Ge (4+), S on Ge (3+) and the Ge vacancy (−) are left out, since each doesn't hold that charge here, and takes electrons from the valence band or from distant atoms. The Ge vacancy (4−), the Ge vacancy (3−), the S vacancy (4−), the S vacancy (3−), the Ge₂ vacancy (7−), interstitial Ge (3−), interstitial S (3−), In on S (3−), In on S (2−), Ge on In (3−), Ge on In (2−), Ge on S (3−), S on In (5−), S on In (4−) and S on Ge (6−) are left out, since each doesn't hold that charge here, and gives electrons to the conduction band or to distant atoms. Whether a defect holds a charge was tested only in PBEsol or r²SCAN, so a state that is left out might be held with the Fermi level between r²SCAN's band edge and HSE06's. The n-type limit lies beyond r²SCAN's own band edge, so such a state could pin the Fermi level sooner. A hole or an electron in a wide orbital that is made of a band's own states is taken to move with that band's edge from r²SCAN to HSE06. The formation energies above include that change, which is 1.22 eV for the In vacancy (+), 0.61 eV for the S vacancy (2+), 0.31 eV for the S vacancy (+, spin 1/2), 0.61 eV for interstitial S (4+), 0.61 eV for Ge on S (4+), 0.61 eV for the In vacancy (−, spin 1), 0.61 eV for the Ge₂ vacancy (2−), 0.30 eV for the Ge₂ vacancy (6−), 0.15 eV for interstitial In (2−, spin 1/2), 0.30 eV for interstitial S (4−) and 0.15 eV for Ge on S (5−, spin 1/2).", "The remaining notes are on the crystal's structure and ground state.", "The crystal lies 6 meV per atom above another structure of this formula, one from our own calculations in space group R-3."]}, "run_times": {"this_property": ["Our DFT code, r²SCAN single point, 2 runs (10 atoms): 7 s (4×4×4 k-mesh) and 10 s (192 k-points) on 4 vCPUs (AMD EPYC).", "Our DFT code, r²SCAN single point with band energies, 2 runs (10 atoms, 4×4×4 k-mesh): 9 s (bands at 15 k-points) and 14 s (bands at 63 k-points) on 4 vCPUs (AMD EPYC).", "Our DFT code, HSE06 single point with band energies (10 atoms, 81 k-points, bands at 1 k-point): 60 s on 16 vCPUs (Intel Xeon).", "Our DFT code, r²SCAN single point with band energies (10 atoms, 96 k-points, bands at 4 k-points): 8 s on 4 vCPUs (Intel Xeon).", "Our DFT code, r²SCAN DFPT Γ-point phonons, permittivity and Born charges with their ground state (10 atoms, 81 k-points, further k-points of its own for the field's response): 93 s on 4 vCPUs (Intel Xeon 6975P-C).", "pydefect, finite-size charge corrections, 240 runs: 2 to 4 s each on 4 vCPUs, summing to 12 min.", "Its runs, timed or not, include those on the perfect crystal, and any on an element, but not those behind its hull of competing phases."]}}